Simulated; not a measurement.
{"film": "amorphous InGaZnO₄ of low density (5.53 g/cm³)", "defect": "one added H", "series": "Added H atoms in amorphous InGaZnO₄ of low density (5.53 g/cm³), from site to site", "method": "Plane-wave PAW DFT in our DFT code, at the one k-point (¼, ¼, ¼) and at the film's own fixed lattice. r²SCAN found the structures, with the middle of a smooth cutoff at 330 eV in the searches and then at 540 eV. HSE06, DD-PBE0 and HISS are single points at those structures, at 510 eV. DD-PBE0 has 1/ε∞ = 0.292 of exact exchange, by the film's calculated ε∞, and HISS is a double range-separated hybrid. An even number of electrons was relaxed without spin, and then tested for a lower magnetic state in r²SCAN, but in the hybrids only at saddles with a narrow gap. \"HSE06, relaxed\" is no single point, but has each structure converged again in HSE06. At each charge DFT relaxed starting structures about the site, and for a full shell that stayed there a learned potential proposed more. The lowest form at the site was taken, which needn't be the lowest in the cell. Where hops were searched, it then settled, step by step, into any lower minimum that it reaches with its electrons kept, either over less than 0.2 eV or, if that minimum is no hop away, by a way no higher than its lowest hop. Values are for the settled form unless they say otherwise. H was searched throughout one sphere, of radius 3.5 Å about an O, so its forms lie at different places. At +1 it's a hydroxyl. At −1 it was searched as H⁻ on metal, and separately as a hydroxyl beside two electrons that metals trap within 4.2 Å of the H, and a level takes the lower of those in each method unless it says otherwise. That second search mostly began by drawing two metals together as the O between them made way. It had no learned potential, hops or settling, so how fast its form arises is unknown, and charge 0 wasn't started from it. A hop moves an O or H by over 1.5 Å to another site, or changes what an H is bonded to. It keeps any trapped electrons at every minimum and saddle on its way, and in r²SCAN has a barrier back of at least 0.15 eV. Its barrier is r²SCAN's highest saddle over the start, with no zero-point energy or correction for images. Where it has several, those within 0.1 eV of that one were tested too, and some lower ones, as where its prefactor is large. Its rate adds the waiting time over any of them that lengthens the wait by a quarter or more in some method. An untested one may still be the slowest. A rate is along that one way, and counts no time in any minimum but the start. A hop's end may fall further. A single hop may be undone, so these aren't the activation energies of diffusion. Climbing-image nudged elastic bands (NEBs) ran towards the likeliest neighbouring minima. A saddle was sought at each hump, and any that converged was relaxed down both sides, until saddles, or NEBs with no hump, joined the two ends, or a few rounds had run. The lowest hops found are given, with each sort of end in turn. Rates are from harmonic transition-state theory with quantum modes and no thermal expansion, times Skodje and Truhlar's tunnelling factor for a parabolic barrier. A prefactor is one saddle's rate divided by exp(−barrier/kT), so it includes the zero-point energy, which the barrier leaves out. Every method's rate has r²SCAN's prefactor, in which any other mode within 15 cm⁻¹ of zero counts as 15. The modes are the whole cell's, at the lower cutoff. Structures and charges are r²SCAN's. In, Ga and Zn count as bonded to O within 2.65, 2.35 and 2.5 Å, and to H within 2.45, 2.2 and 2.25. A bond to O is broken or made if it passes that by 0.15 Å on both sides. Coordinates are in Å from the O, the vacant site, the H or the middle of two H.", "film's_making": "The film is modelled by 8 cubic, periodic and stoichiometric cells of 168 atoms, with no surface and no hydrogen of their own. A learned potential cooled each from a melt, at 10 K/ps from 1,900 to 700 K, in a swollen box that it then released, which left it less dense, with wider voids. r²SCAN relaxed the cells to zero pressure, though a cube keeps a shear stress of about 1 GPa, and aged them: it put a vacancy (neutral, and +2) or a proton at each O, or a hydride beside each metal atom, relaxed, undid that and relaxed again, and kept any form that was over 0.04 eV lower with no O–O or metal–metal bond. A wider search can still find lower ones. A sputtered or ALD film isn't made so, and its structure may differ.", "known_errors": "At 34 sites r²SCAN's search was repeated with twice the effort and another seed. Of their 50 lowest barriers, 37 stayed within 0.05 eV. The rest moved by a median of 24%, and three several-fold, mostly as the defect began in another form. At the full cutoff and with opposite finite differences, 12 hops' r²SCAN prefactors moved by 0.08 of a decade (root mean square; 20%), but the harmonic approximation itself wasn't tested. Converged again in cells eight times as large, in r²SCAN at the lower cutoff, 61 barriers moved by 0.10 eV (root mean square; 12% of their mean), and most where the defect rearranges the film widely. Nine more had saddles whose filled level lay over r²SCAN's conduction edge or within 0.3 eV of it, and at least four of those ionised. Even with their electrons kept at the defect, the nine fell by 25% on average (17% in HSE06 at those structures), and two by over 75%. At the same structures, 31 r²SCAN barriers differed in VASP by 0.05 eV (root mean square; 6%). Against the RPA at the same structures, 36 barriers of defects with H were on average 12% lower in r²SCAN, and 7 to 8% in HSE06 and DD-PBE0, while HISS's scattered by 12%. For 24 of bare vacancies, the root mean square difference was 5% in HSE06 and DD-PBE0, 10% in r²SCAN and 14% in HISS. ", "lab_check": "We found no measurement of single hops in a film, or of H⁻'s, so only H⁺'s long-range diffusion was tested. For H⁺ in crystalline In₂O₃, HSE06's diffusivity at 450 °C was 6 times the measured one, within our bar of 30 times, but its activation energy was 44% (0.21 eV) too high, which misses our bar of 25%. In amorphous InGaZnO₄, HSE06's diffusivity (a geometric mean of eight cells) was off from four measured ones by a factor of 12 (from the logarithms' root mean square), within the bar of 30, being about 12 times too low at 100 °C and 19 times too high at 400. Its activation energy was 54% (0.44 eV) over the slope through those four, which misses the bar of 25%, and the other methods' were 46 to 68% over. The search was widened after the first comparison, in which HSE06 had a factor of 14 and 61%. The four are from one study, by way of a later paper's figure, of films rich in H whose ratio we took to be 1:1:1, and don't lie on one line: deuterium's slope up to 200 °C is 0.89 eV, and H's from 300 °C is 1.29. In crystalline ZnO, where we set no bar as measured slopes disagree, HSE06's diffusivity at 300 °C was about 85 times two measured ones, which traps may lower. Models of films' anneals and transistors' drift that were built on like calculations have missed their tests against measurements.", "cell": {"atoms": "In24 Ga24 Zn24 O96", "side_Å": 13.09, "film's_density_g/cm³": 5.53}, "site": "cell 5, site 101, an O that was chosen at random, apart from its cell's others", "charges": [{"charge": "+1", "start": {"hydrogen_is": "a hydroxyl", "hydrogen": [{"nearest_O_Å": 0.993, "next_O_Å": 1.83, "between_those_O_Å": 2.82, "nearest_O's_metals": "Ga at 1.90 Å (5 O), Zn at 2.10 Å (4 O), Zn at 2.13 Å (4 O)", "Bader_charge_e": 0.62}]}, "search": "18 relaxations at neighbouring places, 62 NEBs and 79 saddles", "hops": [{"hop": "the proton moves to another O", "saddles_on_the_way": 1, "H_moves_Å": [0.9], "film's_change": {"furthest_move": "Zn by 0.52 Å", "move_over_0.5_Å": "1 Zn", "bonds_broken": "1 Zn–O"}, "saddle": {"its_unstable_mode_moves_most": "H", "hydrogen": [{"nearest_O_Å": 1.205, "next_O_Å": 1.28, "between_those_O_Å": 2.48, "nearest_O's_metals": "Ga at 1.92 Å (5 O), Zn at 2.05 Å (4 O), Zn at 2.26 Å (5 O)", "Bader_charge_e": 0.62}], "atoms_within_3.5_Å_of_the_moving_H_xyz": "H 0.00 0.00 0.00; O -0.46 0.92 0.62; O 0.56 -0.96 -0.62; Zn 0.27 2.16 -1.12; Ga 0.09 0.66 2.44; Zn -1.02 -2.26 -0.64; Ga 1.05 -0.35 -2.31; O -0.40 0.93 -2.52; Zn 1.35 -2.24 0.76; O -0.52 -2.68 1.12; O 2.03 1.29 -1.87; O 1.97 1.35 1.97; Zn -1.53 2.52 1.35; O -2.21 -1.46 -1.94", "imaginary_wavenumber_cm⁻¹": 927}, "end": {"hydrogen_is": "a hydroxyl", "hydrogen": [{"nearest_O_Å": 0.981, "next_O_Å": 2.01, "between_those_O_Å": 2.95, "nearest_O's_metals": "Ga at 1.90 Å (5 O), Zn at 2.05 Å (4 O)", "Bader_charge_e": 0.62}]}, "end_over_the_start_eV": {"r²SCAN": 0.07, "HSE06": 0.06, "DD-PBE0": 0.05, "HISS": 0.01, "HSE06, relaxed": 0.06}, "barrier_eV": {"r²SCAN": 0.26, "HSE06": 0.28, "DD-PBE0": 0.3, "HISS": 0.34, "HSE06, relaxed": 0.28}, "barrier's_range_across_methods": {"eV": 0.08, "percent_of_their_mean": 28}, "zero-point_change_eV": -0.15, "rates": {"100 °C": {"prefactor_THz": 590.0, "log10_of_the_rate_per_second": {"r²SCAN": 11.3, "HSE06": 11.0, "DD-PBE0": 10.7, "HISS": 10.2, "HSE06, relaxed": 10.9}, "range_in_decades": 1.1, "H's_rate_over_D's": 3.8}, "250 °C": {"prefactor_THz": 170.0, "log10_of_the_rate_per_second": {"r²SCAN": 11.7, "HSE06": 11.5, "DD-PBE0": 11.4, "HISS": 11.0, "HSE06, relaxed": 11.5}, "range_in_decades": 0.8, "H's_rate_over_D's": 2.7}, "400 °C": {"prefactor_THz": 92.0, "log10_of_the_rate_per_second": {"HSE06": 11.9, "DD-PBE0": 11.7, "HISS": 11.4, "HSE06, relaxed": 11.8}, "range_in_decades": 0.4, "H's_rate_over_D's": 2.2}}, "notes": ["No rate is given where the highest saddle counted, with its zero-point energy, is under 2kT, or where it would pass kT/h, as the theory then fails."]}, {"hop": "the proton moves to another O", "saddles_on_the_way": 4, "H_moves_Å": [3.37], "film's_change": {"furthest_move": "Zn by 1.44 Å", "move_over_0.5_Å": "1 Zn and 1 O", "bonds_broken": "1 Zn–O", "bonds_made": "1 Zn–O"}, "saddle": {"its_unstable_mode_moves_most": "H", "hydrogen": [{"nearest_O_Å": 1.214, "next_O_Å": 1.25, "between_those_O_Å": 2.46, "nearest_O's_metals": "Ga at 1.87 Å (5 O), Zn at 2.01 Å (4 O), Zn at 2.05 Å (4 O)", "Bader_charge_e": 0.6}], "atoms_within_3.5_Å_of_the_moving_H_xyz": "H 0.00 0.00 0.00; O 0.59 1.00 0.35; O -0.63 -0.99 -0.43; Zn -1.37 0.27 -1.72; Zn -1.11 1.63 1.32; In 0.97 -2.27 -0.43; Zn 1.27 0.37 2.14; Ga 0.94 2.26 -0.98; O -2.32 1.39 -0.26; O -0.62 0.24 2.64; O 1.37 -1.66 1.71; O 0.07 1.44 -2.46; O 2.33 -1.47 -1.84; In -0.61 -1.82 2.87", "imaginary_wavenumber_cm⁻¹": 879}, "end": {"hydrogen_is": "a hydroxyl", "hydrogen": [{"nearest_O_Å": 0.988, "next_O_Å": 2.05, "between_those_O_Å": 3.03, "nearest_O's_metals": "Zn at 2.01 Å (4 O), In at 2.14 Å (6 O), In at 2.45 Å (6 O)", "Bader_charge_e": 0.6}]}, "end_over_the_start_eV": {"r²SCAN": 0.12, "HSE06": 0.15, "DD-PBE0": 0.15, "HISS": 0.14, "HSE06, relaxed": 0.15}, "barrier_eV": {"r²SCAN": 0.47, "HSE06": 0.52, "DD-PBE0": 0.55, "HISS": 0.62, "HSE06, relaxed": 0.52}, "barrier's_range_across_methods": {"eV": 0.15, "percent_of_their_mean": 28}, "zero-point_change_eV": -0.15, "other_saddles_that_slow_it": [{"over_r²SCAN's_highest_eV": {"r²SCAN": -0.09, "HSE06": -0.06, "DD-PBE0": -0.07, "HISS": -0.1}, "imaginary_wavenumber_cm⁻¹": 205, "zero-point_change_eV": -0.07, "prefactor_THz": {"100 °C": 260.0, "250 °C": 230.0, "400 °C": 230.0}}, {"over_r²SCAN's_highest_eV": {"r²SCAN": -0.1, "HSE06": -0.09, "DD-PBE0": -0.1, "HISS": -0.14}, "imaginary_wavenumber_cm⁻¹": 151, "zero-point_change_eV": -0.05, "prefactor_THz": {"100 °C": 100.0, "250 °C": 93.0, "400 °C": 92.0}}, {"over_r²SCAN's_highest_eV": {"r²SCAN": -0.11, "HSE06": -0.12, "DD-PBE0": -0.14, "HISS": -0.18}, "imaginary_wavenumber_cm⁻¹": 88, "zero-point_change_eV": -0.02, "prefactor_THz": {"100 °C": 10.0, "250 °C": 10.0, "400 °C": 11.0}}], "rates": {"100 °C": {"prefactor_THz": 1700.0, "log10_of_the_rate_per_second": {"r²SCAN": 8.0, "HSE06": 7.4, "DD-PBE0": 7.1, "HISS": 6.6, "HSE06, relaxed": 7.4}, "range_in_decades": 1.5, "H's_rate_over_D's": 1.5}, "250 °C": {"prefactor_THz": 450.0, "log10_of_the_rate_per_second": {"r²SCAN": 9.4, "HSE06": 9.0, "DD-PBE0": 8.8, "HISS": 8.4, "HSE06, relaxed": 9.0}, "range_in_decades": 1.0, "H's_rate_over_D's": 1.3}, "400 °C": {"prefactor_THz": 230.0, "log10_of_the_rate_per_second": {"r²SCAN": 10.2, "HSE06": 9.8, "DD-PBE0": 9.7, "HISS": 9.4, "HSE06, relaxed": 9.8}, "range_in_decades": 0.8, "H's_rate_over_D's": 1.2}}, "notes": ["Its rates, and H's over D's (in r²SCAN), count the other saddles given too, while the barrier and the prefactor beside them are those of r²SCAN's highest alone. A height over it is from single points at both saddles, as the search left them, with spin tested only at a narrow gap. Relaxed HSE06 takes HSE06's."]}, {"hop": "the proton moves to another O", "saddles_on_the_way": 1, "H_moves_Å": [1.52], "film's_change": {"furthest_move": "O by 0.80 Å", "move_over_0.5_Å": "2 O and 1 Zn", "bonds_broken": "2 Zn–O"}, "saddle": {"its_unstable_mode_moves_most": "H", "hydrogen": [{"nearest_O_Å": 1.185, "next_O_Å": 1.32, "between_those_O_Å": 2.38, "nearest_O's_metals": "Ga at 1.89 Å (5 O), Zn at 2.02 Å (4 O), Zn at 2.06 Å (4 O)", "Bader_charge_e": 0.59}], "atoms_within_3.5_Å_of_the_moving_H_xyz": "H 0.00 0.00 0.00; O 0.75 -0.90 0.18; O -0.31 0.98 -0.83; Ga 1.35 -0.06 -1.41; Zn -0.92 -2.07 0.46; Zn 0.58 2.20 0.46; O -0.44 1.47 1.98; O -2.09 -1.21 -0.82; Zn -2.12 0.97 -1.49; O 2.17 1.56 -0.71; Zn 1.47 -1.82 1.83; O 0.44 -0.93 -2.80; O -0.37 -2.31 2.24; Zn -1.02 -2.19 -2.20", "imaginary_wavenumber_cm⁻¹": 1132}, "end": {"hydrogen_is": "a hydroxyl", "hydrogen": [{"nearest_O_Å": 0.972, "next_O_Å": 2.09, "between_those_O_Å": 2.72, "nearest_O's_metals": "Zn at 1.99 Å (5 O), Zn at 2.14 Å (4 O), Ga at 2.16 Å (5 O)", "Bader_charge_e": 0.58}]}, "end_over_the_start_eV": {"r²SCAN": -0.13, "HSE06": -0.17, "DD-PBE0": -0.2, "HISS": -0.27}, "barrier_eV": {"r²SCAN": 0.72, "HSE06": 0.72, "DD-PBE0": 0.72, "HISS": 0.74, "HSE06, relaxed": 0.71}, "barrier's_range_across_methods": {"eV": 0.02, "percent_of_their_mean": 3}, "zero-point_change_eV": -0.09, "rates": {"100 °C": {"prefactor_THz": 270.0, "log10_of_the_rate_per_second": {"r²SCAN": 4.7, "HSE06": 4.8, "DD-PBE0": 4.7, "HISS": 4.5, "HSE06, relaxed": 4.8}, "range_in_decades": 0.3, "H's_rate_over_D's": 5.4}, "250 °C": {"prefactor_THz": 77.0, "log10_of_the_rate_per_second": {"r²SCAN": 7.0, "HSE06": 7.0, "DD-PBE0": 6.9, "HISS": 6.8, "HSE06, relaxed": 7.0}, "range_in_decades": 0.2, "H's_rate_over_D's": 3.0}, "400 °C": {"prefactor_THz": 43.0, "log10_of_the_rate_per_second": {"r²SCAN": 8.2, "HSE06": 8.3, "DD-PBE0": 8.2, "HISS": 8.1, "HSE06, relaxed": 8.3}, "range_in_decades": 0.2, "H's_rate_over_D's": 2.4}}, "notes": ["At the end, relaxing in HSE06 led to another structure, with a move of 0.9 Å, so that has no value."]}]}, {"charge": "−1", "start": {"hydrogen_is": "H on metal", "hydrogen": [{"nearest_O_Å": 2.622, "its_metals": "Ga at 1.54 Å (3 O)", "Bader_charge_e": -0.37}]}, "search": "82 relaxations at neighbouring places, 51 NEBs and 56 saddles", "ionising": "It can give electrons to the conduction band, as it becomes a hydroxyl. In r²SCAN the lowest such way found has its top 2.60 eV over the start. That is only an upper bound, and has no rate, since the band lies well over its true edge at this k-point.", "hops": [{"hop": "from H on metal to a hydroxyl", "saddles_on_the_way": 2, "H_moves_Å": [1.26], "film's_change": {"furthest_move": "O by 0.92 Å", "move_over_0.5_Å": "1 O", "bonds_broken": "1 In–O and 1 Ga–O", "bonds_made": "3 Zn–O"}, "saddle": {"its_unstable_mode_moves_most": "H", "hydrogen": [{"nearest_O_Å": 1.347, "next_O_Å": 2.54, "between_those_O_Å": 2.9, "nearest_O's_metals": "Ga at 1.88 Å (4 O), Ga at 2.02 Å (4 O), Zn at 2.12 Å (4 O)", "its_metals": "Ga at 1.72 Å (3 O)", "Bader_charge_e": 0.13}], "atoms_within_3.5_Å_of_the_moving_H_xyz": "H 0.00 0.00 0.00; O 0.02 1.35 0.01; Ga -0.17 -1.44 0.93; Ga 0.38 1.35 -1.98; Ga 0.51 1.54 1.82; O -0.14 -0.07 2.53; O -1.31 0.68 -2.27; Zn -2.04 1.84 0.10; O 1.70 0.31 -2.51; O -1.71 -2.05 1.74; O 2.21 0.85 2.15; Ga -1.75 -1.09 -2.48; O 1.28 -2.48 1.77", "imaginary_wavenumber_cm⁻¹": 1067}, "end": {"hydrogen_is": "a hydroxyl", "hydrogen": [{"nearest_O_Å": 1.002, "next_O_Å": 2.55, "between_those_O_Å": 2.87, "nearest_O's_metals": "Ga at 1.93 Å (4 O), Ga at 2.17 Å (4 O), Zn at 2.22 Å (4 O)", "Bader_charge_e": 0.51}], "trapped_electrons": {"of_the_highest_filled_level": "Ga with 3 O has 37% (and gains 1.07 e)"}}, "end_over_the_start_eV": {"r²SCAN": 0.81, "HSE06": 0.81, "DD-PBE0": 0.85, "HISS": 1.02, "HSE06, relaxed": 0.8}, "barrier_eV": {"r²SCAN": 1.14, "HSE06": 1.22, "DD-PBE0": 1.28, "HISS": 1.47, "HSE06, relaxed": 1.23}, "barrier's_range_across_methods": {"eV": 0.33, "percent_of_their_mean": 26}, "zero-point_change_eV": -0.09, "rates": {"100 °C": {"prefactor_THz": 200.0, "log10_of_the_rate_per_second": {"r²SCAN": -1.1, "HSE06": -2.2, "DD-PBE0": -3.0, "HISS": -5.5, "HSE06, relaxed": -2.3}, "range_in_decades": 4.5, "H's_rate_over_D's": 2.9}, "250 °C": {"prefactor_THz": 76.0, "log10_of_the_rate_per_second": {"r²SCAN": 2.9, "HSE06": 2.1, "DD-PBE0": 1.5, "HISS": -0.2, "HSE06, relaxed": 2.1}, "range_in_decades": 3.2, "H's_rate_over_D's": 2.0}, "400 °C": {"prefactor_THz": 50.0, "log10_of_the_rate_per_second": {"r²SCAN": 5.2, "HSE06": 4.5, "DD-PBE0": 4.1, "HISS": 2.7, "HSE06, relaxed": 4.5}, "range_in_decades": 2.5, "H's_rate_over_D's": 1.8}}}, {"hop": "H moves among the metals", "saddles_on_the_way": 3, "H_moves_Å": [2.96], "film's_change": {"furthest_move": "O by 3.03 Å", "move_over_0.5_Å": "19 O, 7 Zn, 6 Ga and 2 In", "bonds_broken": "3 In–O, 5 Ga–O and 8 Zn–O", "bonds_made": "1 In–O, 5 Ga–O and 10 Zn–O"}, "saddle": {"its_unstable_mode_moves_most": "O", "hydrogen": [{"nearest_O_Å": 2.392, "its_metals": "Zn at 1.55 Å (2 O), Ga at 1.99 Å (4 O)", "Bader_charge_e": -0.42}], "moving_O's_metals": "Ga at 1.78 Å (4 O), Ga at 1.86 Å (4 O)", "atoms_within_3.5_Å_of_the_moving_O_xyz": "O 0.00 0.00 0.00; Ga 0.48 -1.07 1.35; Ga 1.02 1.10 -1.11; O -0.59 1.22 -2.11; Ga -1.23 -0.51 -2.14; Zn -1.57 2.08 0.61; H 1.30 -2.32 -0.34; O 1.56 2.33 0.24; O 0.52 0.30 2.76; O -2.43 -1.29 -0.89; O -1.04 -1.78 2.07; Zn -2.57 -0.98 1.09; Ga 1.35 1.90 2.07; O 2.32 0.53 -2.19; O -0.09 -1.86 -2.75; O -3.01 0.91 1.11; Zn 0.36 -3.11 -1.29; O 1.96 -1.99 1.93", "imaginary_wavenumber_cm⁻¹": 104}, "end": {"hydrogen_is": "H on metal", "hydrogen": [{"nearest_O_Å": 2.295, "its_metals": "Zn at 1.57 Å (3 O), Ga at 1.72 Å (4 O)", "Bader_charge_e": -0.41}]}, "end_over_the_start_eV": {"r²SCAN": 0.5, "HSE06": 0.36, "DD-PBE0": 0.32, "HISS": 0.2, "HSE06, relaxed": 0.35}, "barrier_eV": {"r²SCAN": 1.21, "HSE06": 1.16, "DD-PBE0": 1.17, "HISS": 1.19, "HSE06, relaxed": 1.17}, "barrier's_range_across_methods": {"eV": 0.05, "percent_of_their_mean": 4}, "zero-point_change_eV": -0.03, "rates": {"100 °C": {"prefactor_THz": 41.0, "log10_of_the_rate_per_second": {"r²SCAN": -2.7, "HSE06": -2.1, "DD-PBE0": -2.2, "HISS": -2.4, "HSE06, relaxed": -2.1}, "range_in_decades": 0.7, "H's_rate_over_D's": 1.0}, "250 °C": {"prefactor_THz": 39.0, "log10_of_the_rate_per_second": {"r²SCAN": 1.9, "HSE06": 2.4, "DD-PBE0": 2.3, "HISS": 2.1, "HSE06, relaxed": 2.4}, "range_in_decades": 0.5, "H's_rate_over_D's": 1.0}, "400 °C": {"prefactor_THz": 38.0, "log10_of_the_rate_per_second": {"r²SCAN": 4.5, "HSE06": 4.9, "DD-PBE0": 4.8, "HISS": 4.7, "HSE06, relaxed": 4.8}, "range_in_decades": 0.4, "H's_rate_over_D's": 1.0}}}]}], "note_on_the_runs": "A run of rough relaxations has up to four, with the time of all and the steps of the longest.", "run_times": ["rough r²SCAN relaxations of a search, in our DFT code, 17 runs (169 atoms): 75 to 1,396 s each on 8 vCPUs (AMD EPYC, Intel Xeon).", "rough r²SCAN bands, with their saddles and descents, in our DFT code, 113 runs (169 atoms): 149 to 5,209 s each on 8 vCPUs (AMD EPYC, Intel Xeon).", "rough r²SCAN relaxations of a search, in our DFT code, 12 runs (169 atoms): 229 to 1,359 s each on 4 vCPUs (AMD EPYC, Intel Xeon).", "r²SCAN saddle search and single point, in our DFT code, 6 runs (169 atoms): 274 to 901 s each on 8 vCPUs (AMD EPYC, Intel Xeon).", "single points in HSE06, DD-PBE0, HISS, with the search for lower states, in our DFT code, 8 runs (169 atoms): 40 to 73 s each on one H100.", "HSE06 saddle search and single point, in our DFT code, 4 runs (169 atoms): 30 to 40 s each on one H100.", "r²SCAN relaxation and single point, in our DFT code, 5 runs (169 atoms): 283 to 662 s each on 8 vCPUs (AMD EPYC, Intel Xeon).", "HSE06 relaxation and single point, in our DFT code, 4 runs (169 atoms): 23 to 47 s each on one H100.", "the whole cell's rough r²SCAN force constants, by finite differences, in our DFT code, 9 runs (169 atoms): 177 to 259 s each on one H100.", "single points in HSE06, DD-PBE0, HISS, with the search for lower states, in our DFT code, 2 runs (169 atoms): 45 to 55 s each on one H200.", "HSE06 saddle search and single point, in our DFT code (169 atoms): 32 s on one H200.", "HSE06 relaxation and single point, in our DFT code (169 atoms): 32 s on one H200.", "the whole cell's rough r²SCAN force constants, by finite differences, in our DFT code (169 atoms): 170 s on one H200.", "single points in r²SCAN, HSE06, DD-PBE0, HISS, with the search for lower states, in our DFT code, 4 runs (169 atoms): 44 to 54 s each on one H100."]}